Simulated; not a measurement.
{"formula": "K3YbSi2O7", "space_group": "P6_3/mcm", "property": "magnetic ground state among collinear orders", "method": {"name": "r²SCAN", "program": "dft", "known_error": "On compounds of Ce, Yb and the actinides in our tests, it told rightly whether a magnet has a net moment or is an antiferromagnet in 29 of 41, and gave moments to 30 of 43 that have no magnetic order. Its competing phases and elements may have used any of our builds. Put on one zero, their energies agreed within 0.13 meV per atom in nine of ten, but about one magnetic run in fifty ended in another state."}, "notes": ["The moments are spins alone, and a site's is that within a sphere whose radius is about 0.4 of its atom's shortest bond.", "A label such as Yb1 counts that element's sites, in the structure's order.", "The values with spin–orbit coupling rest on a further run, with no atom moved and the spins started along c. All the others leave it out.", "r²SCAN binds trivalent Yb too weakly, by about 0.6 eV for each Yb atom beyond its usual error, and divalent YbCl₂ by 0.4, in our tests against measurement. It also puts Yb's filled 4f levels too high, which narrows the gap of a compound of divalent Yb or closes it.", "Beside the open 4f shell of trivalent Ce, Eu or Yb, the gap in r²SCAN usually opens at the 4f levels, and was 4 to 8 times too narrow in our tests on five oxides.", "With spin–orbit coupling a gap in r²SCAN is usually too narrow, so it needn't be nearer the real one than the gap without."], "caution": "Some of these results are doubtful; see the notes after them.", "values": {"magnetic_order": "antiferromagnetic", "kind_of_order_is_decided_in_this_method": false, "net_moment_μB_per_formula_unit": 0.0, "site_moments_μB": {"Yb1": [0.95, -0.95], "Yb2": [0.95, -0.95]}, "with_spin_orbit": {"sizes_of_spin_moments_μB": {"Yb": 0.88}}, "without_it_on_the_same_k_points": {"sizes_of_spin_moments_μB": {"Yb": 0.95}}, "list_of_orders": [{"order": "the ground state's order (spins opposed in 2/3 of the Yb2–Yb2 pairs at 5.65 Å, 1/3 of the Yb1–Yb2 pairs at 6.68 Å and none of the Yb2–Yb2 pairs at 7.12 Å)", "energy_meV_per_magnetic_atom": -62}, {"order": "spins opposed in 1/3 of the Yb2–Yb2 pairs at 5.65 Å, half of the Yb1–Yb2 pairs at 6.68 Å and none of the Yb2–Yb2 pairs at 7.12 Å", "energy_meV_per_magnetic_atom": -62}, {"order": "spins opposed in 2/3 of the Yb2–Yb2 pairs at 5.65 Å, 2/3 of the Yb1–Yb2 pairs at 6.68 Å and none of the Yb2–Yb2 pairs at 7.12 Å", "energy_meV_per_magnetic_atom": -62}, {"order": "spins opposed in all of the Yb2–Yb2 pairs at 5.65 Å, half of the Yb1–Yb2 pairs at 6.68 Å and all of the Yb2–Yb2 pairs at 7.12 Å", "energy_meV_per_magnetic_atom": -34}, {"order": "parallel spins", "energy_meV_per_magnetic_atom": 0}]}, "structure": {"cell": {"a": 9.793, "c": 14.242}, "sites": [["K", "2b", 0, 0, 0], ["K", "4c", "1/3", "2/3", 0.25], ["K", "12k", 0.3322, 0, 0.0912], ["Yb", "2a", 0, 0, 0.25], ["Yb", "4d", "1/3", "2/3", 0], ["Si", "12k", 0.3421, 0, 0.6424], ["O", "6g", 0.5902, 0, 0.25], ["O", "12k", 0.1768, 0, 0.6484], ["O", "24l", 0.1563, 0.4782, 0.5908]], "relaxed_in": "r²SCAN", "starting_structure": "a measured one from the Crystallography Open Database"}, "ground_state": {"method": "r²SCAN", "program": "dft", "energy_above_hull_meV_per_atom": 0}, "notes_on_the_results": {"notes": ["By their coarse meshes of k-points, the list's energies can be several meV off.", "The magnetic order is undecided, since the states that were compared may fill their orbitals differently. The values are for the one that ends lowest. Spins are opposed in 2/3 of the Yb2–Yb2 pairs at 5.65 Å and in 1/3 of the Yb1–Yb2 pairs at 6.68 Å. The spins form (100) layers 2.8 Å apart, three up and three down.", "This is the lowest state found from 18 collinear starts. The list's distances and energies, per Yb, are from rougher runs with fewer k-points, on the structure relaxed from parallel spins. With the full k-points, and relaxed only where that promised a gain, this state lies 62 meV per Yb below parallel spins. Relaxing this order promised next to no gain, so its structure is the one to which the parallel start relaxed. The list leaves out further states, from −62 up.", "In our runs on such 4f spins, the parallel order and the best opposed one mostly lie within a few meV, so a difference this large probably comes from another filling of the 4f orbitals. So the order is in doubt.", "The ground state's band edges weren't searched for again with spin–orbit coupling, so its gap with that may be too wide."]}}